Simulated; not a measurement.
{"formula": "C19H19NO", "space_group": "Cc", "property": "refractive index and optical absorption", "method": {"name": "r²SCAN+rVV10 by independent particles, moved to HSE06's gap, without excitons, local fields, phonons or spin–orbit coupling", "program": "dft", "known_error": "In our tests on three crystals of molecules or rare-gas atoms the refractive index was 6 to 9% too high, partly because their relaxed cells are denser than the measured ones."}, "notes": ["Local fields, which are strong in a molecule or a molecular ion, would lower the index most along its bonds, and can halve the birefringence, though they hardly changed a carbonate's.", "The onsets rest on HSE06's gap, which is too narrow in such crystals, and leave out excitons, which lower a real edge and so take back much of that error, or reverse it. In our two tests, that gap lay 0.3 and 0.4 eV above the measured edge of absorption.", "Coordinates of k are in the reciprocal axes of the conventional cell.", "The remaining notes are on the crystal's structure and ground state.", "In a crystal of molecules, the gap in r²SCAN+rVV10 was typically 35 to 45% narrower than by G₀W₀ in our tests."], "values": {"refractive_index_at_long_wavelengths": 1.75, "electronic_permittivity": 3.05, "refractive_index_at_589_nm": 1.78, "refractive_index_at_589_nm_by_polarisation": {"at 27° from a": 1.69, "at 20° from c": 1.8, "along b": 1.86}, "birefringence_at_long_wavelengths": 0.152, "birefringence_at_589_nm": 0.171, "abbe_number": 29, "onset_of_direct_absorption_at_1_per_μm_eV": 4.45, "onset_above_band_gap_eV": 0.02, "onset_of_direct_absorption_at_10_per_μm_eV": 5.11, "direct_absorption_at_589_nm_per_μm": 0, "efficiency_of_an_ideal_solar_cell_0.5_μm_thick_by_direct_absorption_percent": 0.0}, "structure": {"cell": {"a": 12.096, "b": 10.13, "c": 11.22, "beta": 97.5}, "sites": [["C", "4a", 0, 0.0102, 0], ["C", "4a", 0.0169, 0.3861, 0.8409], ["C", "4a", 0.0316, 0.123, 0.4416], ["C", "4a", 0.0442, 0.4529, 0.4974], ["C", "4a", 0.0638, 0.4211, 0.9562], ["C", "4a", 0.1134, 0.0526, 0.0707], ["C", "4a", 0.1534, 0.1467, 0.4981], ["C", "4a", 0.159, 0.0802, 0.622], ["C", "4a", 0.1947, 0.0851, 0.98], ["C", "4a", 0.2273, 0.0532, 0.4354], ["C", "4a", 0.2638, 0.4672, 0.2545], ["C", "4a", 0.2856, 0.4085, 0.7098], ["C", "4a", 0.3143, 0.3564, 0.2129], ["C", "4a", 0.3597, 0.3955, 0.6257], ["C", "4a", 0.3871, 0.371, 0.1274], ["C", "4a", 0.4126, 0.4949, 0.0832], ["C", "4a", 0.4488, 0.2688, 0.9623], ["C", "4a", 0.4536, 0.0204, 0.2717], ["C", "4a", 0.478, 0.1333, 0.9219], ["H", "4a", 0.0269, 0.112, 0.344], ["H", "4a", 0.0283, 0.2889, 0.8041], ["H", "4a", 0.0789, 0.4221, 0.5867], ["H", "4a", 0.1045, 0.1311, 0.1355], ["H", "4a", 0.115, 0.3524, 0.0135], ["H", "4a", 0.1058, 0.1261, 0.6817], ["H", "4a", 0.1561, 0.1473, 0.9065], ["H", "4a", 0.1796, 0.2496, 0.4976], ["H", "4a", 0.2129, 0.0622, 0.3377], ["H", "4a", 0.2071, 0.4563, 0.3211], ["H", "4a", 0.244, 0.0746, 0.6685], ["H", "4a", 0.2457, 0.3213, 0.7405], ["H", "4a", 0.2674, 0.1376, 0.0244], ["H", "4a", 0.298, 0.2582, 0.2451], ["H", "4a", 0.3154, 0.074, 0.4643], ["H", "4a", 0.368, 0.2952, 0.912], ["H", "4a", 0.3788, 0.2977, 0.5939], ["H", "4a", 0.4158, 0.045, 0.1814], ["H", "4a", 0.4714, 0.4162, 0.4314], ["O", "4a", 0.4338, 0.2591, 0.0874], ["N", "4a", 0.4339, 0.1008, 0.8103]], "relaxed_in": "r²SCAN+rVV10", "starting_structure": "a measured one from the Crystallography Open Database"}, "ground_state": {"method": "r²SCAN+rVV10", "program": "dft", "energy_above_hull_meV_per_atom": 162, "magnetic_order": "none"}, "notes_on_the_results": {"notes": ["Every transition is moved up by 0.88 eV, which makes the least direct gap 4.43 eV, as in HSE06. That is also its band gap.", "The transition across r²SCAN+rVV10's least direct gap, at the zone-boundary point k = (1, 0, 0), is weak: its Kane energy 2|p|²/m is 0.33 eV, as a mean over polarisations. The first transition at that point whose mean Kane energy is 1 eV or more lies 1.12 eV higher.", "Some polarisation reaches 1 per μm at 4.43 eV, and at 4.68 eV all of them do, a spread of 0.25 eV. The first polarisation lies at 20° from c and the last at 38° from a, 79° apart.", "Up to 11 eV, the mean ε₂, smoothed by 0.1 eV, has a peak of 4.5 at 5.8 eV.", "The remaining notes are on the crystal's structure and ground state.", "Its volume ends 5% smaller than in the measured structure from which it began. The calculation leaves out thermal and zero-point expansion."]}, "run_times": {"this_property": ["HSE06 single point with band energies (80 atoms, 8 k-points, bands at 3 k-points): 42 s on 16 vCPUs (AMD EPYC).", "r²SCAN+rVV10 single point with independent-particle optics (80 atoms, 30 k-points, 283 bands, k·p interpolation between the k-points): 63 s on 16 vCPUs (AMD EPYC).", "r²SCAN+rVV10 single point with independent-particle optics (80 atoms, 30 k-points, 1 k-point for the optics, 115 empty bands): 47 s on 16 vCPUs (Intel Xeon).", "Together these used 41 vCPU-minutes."]}}